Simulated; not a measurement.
{"formula": "Ti3Fe2Pd2As4", "space_group": "Pm", "property": "relaxed structure and formation energy", "method": {"name": "r²SCAN", "program": "dft", "known_error": "On magnetic metals in our tests, it missed measured formation enthalpies by 0.08 eV per atom and volumes by 2% on average. Its competing phases and elements may have used any of our builds. Put on one zero, their energies agreed within 0.13 meV per atom in nine of ten, but about one magnetic run in fifty ended in another state."}, "notes": ["A learned potential took the relaxation's first steps, and DFT finished it. No distortion of lower symmetry was looked for, except any that an order of spins or orbitals brings, so the crystal may be unstable against one.", "The hull is built from a list of measured and predicted phases of these elements, in the same method. Most of those were relaxed by a learned potential and then loosely by DFT, which in a few left the potential's cell as it was.", "In our tests the cohesive energies of 22 transition metals missed by 0.4 eV per atom on average, and a compound carries its elements' errors in proportion.", "The states at the Fermi level are averaged over about 0.1 eV.", "A label such as Ti1 counts that element's sites, in the structure's order.", "Our list of phases has no other structure of this formula, so none was compared.", "r²SCAN puts the magnetic metals Cr, Fe and Co too low in energy beside many of their compounds, so one that has been made can seem unstable, most of all where that element is among its competing phases. In our tests, the formation energies of CoSb, Co₂P, Zr₂Co, HfCo₂, FeGe, FeSi and Cr₃Si lay about 0.1 to 0.2 eV per atom above measured ones, but those of Pt's alloys with Cr or Fe (CrPt₃, FePt, FePt₃ and Fe₃Pt) lay about as far below.", "r²SCAN can give a metal moments that are too large, or that the real one lacks, and can choose the wrong order."], "values": {"formation_energy_eV_per_atom": -0.655, "energy_above_hull_meV_per_atom": 26, "cohesive_energy_eV_per_atom": 4.57, "band_gap_eV": 0.0, "states_at_fermi_level_per_eV_per_atom": 0.23, "unenhanced_sommerfeld_coefficient_mJ_per_K2_per_mol_of_atoms": 0.54, "density_g_per_cm3": 7.24, "volume_Å3_per_atom": 16.01, "magnetic_order": "ferromagnetic", "kind_of_order_is_decided_in_this_method": true, "net_moment_μB_per_formula_unit": 4.04, "dimensions_of_bonding": 3, "is_polar": true, "nearest_neighbours_Å": {"Fe–As": 2.41, "Pd–As": 2.44, "Ti–As": 2.49}, "neighbours": {"Ti1": "5 As (1 at 2.49, 2 at 2.61 and 2 at 2.69 Å), 3 Pd (1 at 2.90 and 2 at 2.93 Å), 3 Fe (2 at 3.01 and 1 at 3.26 Å) and 2 Ti at 3.28 and 3.37 Å", "Ti2": "5 As (2 at 2.62, 1 at 2.77 and 2 at 2.81 Å), 3 Fe (1 at 2.63 and 2 at 2.93 Å), 3 Pd (2 at 2.81 and 1 at 3.14 Å) and 4 Ti (1 at 3.28, 2 at 3.36 and 1 at 3.37 Å)", "Ti3": "5 As (2 at 2.61 and 3 at 2.73 Å), 3 Fe (1 at 2.70 and 2 at 2.98 Å), 3 Pd (2 at 2.90 and 1 at 3.03 Å) and 2 Ti at 3.36 Å", "Fe1": "4 As (2 at 2.41, 1 at 2.42 and 1 at 2.52 Å), 2 Fe at 2.43 Å and 3 Ti (1 at 2.63 and 2 at 2.98 Å)", "Fe2": "4 As (1 at 2.42, 2 at 2.46 and 1 at 2.54 Å), 2 Fe at 2.43 Å and 5 Ti (1 at 2.70, 2 at 2.93 and 2 at 3.01 Å) [FeAs₄ tetrahedron, angles 97 to 120°]", "Pd1": "4 As (1 at 2.44, 2 at 2.52 and 1 at 2.62 Å), 2 Pd at 2.85 Å and 4 Ti (3 at 2.90 and 1 at 3.14 Å) [PdAs₄ tetrahedron, angles 92 to 120°]", "Pd2": "4 As (3 at 2.51 and 1 at 2.73 Å), 5 Ti (2 at 2.81, 2 at 2.93 and 1 at 3.03 Å) and 2 Pd at 2.85 Å", "As1": "1 Fe at 2.42 Å, 3 Pd (2 at 2.51 and 1 at 2.62 Å) and 3 Ti (2 at 2.61 and 1 at 2.77 Å)", "As2": "1 Pd at 2.44 Å, 3 Fe (2 at 2.46 and 1 at 2.52 Å) and 3 Ti (1 at 2.49 and 2 at 2.73 Å)", "As3": "3 Fe (2 at 2.41 and 1 at 2.54 Å), 1 Pd at 2.51 Å and 4 Ti (2 at 2.61 and 2 at 2.81 Å)", "As4": "1 Fe at 2.42 Å, 3 Pd (2 at 2.52 and 1 at 2.73 Å) and 5 Ti (2 at 2.62, 2 at 2.69 and 1 at 2.73 Å)"}, "lowest_mixture_of_other_formulas": [{"formula": "TiAs", "space_group": "P6_3/mmc", "share_of_atoms": 0.545, "formation_energy_eV_per_atom": -1.06, "structure_is_from": "the Materials Project"}, {"formula": "Pd7As3", "space_group": "R-3", "share_of_atoms": 0.26, "formation_energy_eV_per_atom": -0.376, "structure_is_by_analogy": true}, {"formula": "Fe14As", "space_group": "P-1", "share_of_atoms": 0.195, "formation_energy_eV_per_atom": -0.029, "structure_is_from": "our own calculations"}], "energy_above_that_mixture_meV_per_atom": 26}, "structure": {"cell": {"a": 6.369, "b": 3.737, "c": 7.402, "beta": 92.01}, "sites": [["Ti", "1a", 0, 0, 0], ["Ti", "1a", 0.4979, 0, 0.1309], ["Ti", "1b", 0.5941, 0.5, 0.5016], ["Fe", "1a", 0.4334, 0, 0.7777], ["Fe", "1b", 0.6595, 0.5, 0.8635], ["Pd", "1a", 0.9074, 0, 0.3808], ["Pd", "1b", 0.2055, 0.5, 0.2536], ["As", "1a", 0.3108, 0, 0.4639], ["As", "1a", 0.8149, 0, 0.6979], ["As", "1b", 0.2683, 0.5, 0.9202], ["As", "1b", 0.7832, 0.5, 0.1761]], "relaxed_in": "r²SCAN", "before_relaxation": {"source": "a calculated one from the Open Quantum Materials Database", "space_group": "Pm", "cell": {"a": 6.313, "b": 3.772, "c": 7.358, "beta": 90.64}, "sites": [["Ti", "1a", 0, 0, 0], ["Ti", "1a", 0.4941, 0, 0.1296], ["Ti", "1b", 0.5765, 0.5, 0.51], ["Fe", "1a", 0.422, 0, 0.7738], ["Fe", "1b", 0.6561, 0.5, 0.8682], ["Pd", "1a", 0.8923, 0, 0.3829], ["Pd", "1b", 0.1986, 0.5, 0.2524], ["As", "1a", 0.293, 0, 0.4693], ["As", "1a", 0.7979, 0, 0.7041], ["As", "1b", 0.2685, 0.5, 0.9092], ["As", "1b", 0.7764, 0.5, 0.1764]]}}, "notes_on_the_results": {"notes": ["Through its 5 As, Ti1 shares edges with 4 Ti, 3 Fe and 3 Pd, and corners with 8 Ti (Ti–As–Ti 133 to 143°), 5 Fe and 3 Pd. Through its 5 As, Ti2 shares edges with 6 Ti, 3 Fe and 3 Pd, and corners with 4 Ti (Ti–As–Ti 133 to 143°), 3 Fe and 5 Pd. Through its 5 As, Ti3 shares edges with 4 Ti, 3 Fe and 3 Pd, and corners with 4 Ti (Ti–As–Ti 133 to 134°), 3 Fe and 5 Pd. Through its 4 As, Fe1 shares edges with 4 Ti and 2 Fe, and corners with 6 Ti, 2 Fe (Fe–As–Fe 102°) and 6 Pd. Through its 4 As, Fe2 shares edges with 5 Ti and 2 Fe, and corners with 5 Ti, 2 Fe (Fe–As–Fe 99°) and 6 Pd. Through its 4 As, Pd1 shares edges with 4 Ti and 2 Pd, and corners with 8 Ti, 6 Fe and 2 Pd (Pd–As–Pd 96°). Through its 4 As, Pd2 shares edges with 5 Ti and 2 Pd, and corners with 5 Ti, 6 Fe and 2 Pd (Pd–As–Pd 96°).", "The formation energy is relative to ω-Ti (lower in r²SCAN than its usual form), ferromagnetic bcc Fe, fcc Pd (ferromagnetic in r²SCAN, unlike the real metal; the moments lower that metal by about 10 meV per Pd atom) and black As (not its usual form).", "It has no gap, as the valence and conduction bands overlap, by at least 0.24 eV."]}, "run_times": {"relaxation_and_ground_state": ["The learned potential PET-OMat, first guess at the structure, which DFT may not use (11 atoms): 8 s on 4 vCPUs (AMD EPYC).", "r²SCAN single point, 2 runs (11 atoms): 18 s (60 k-points, spin-polarised) and 27 s (252 k-points, light settings) on 4 vCPUs (AMD EPYC).", "r²SCAN single point, 23 runs (spin-polarised): from 15 s (11 atoms, 270 k-points, light settings) to 3.2 min (44 atoms, 120 k-points) on 16 vCPUs (AMD EPYC), summing to 22 min.", "r²SCAN relaxation, 6 runs (spin-polarised): from 24 s (11 atoms, 216 k-points, 2 steps) to 5.9 min (44 atoms, 60 k-points, 9 steps) on 16 vCPUs (AMD EPYC), summing to 16 min.", "r²SCAN single point (11 atoms, 252 k-points, spin-polarised, light settings): 56 s on 16 vCPUs (AMD EPYC).", "r²SCAN single point with band energies, 3 runs (11 atoms, 504 k-points, spin-polarised): from 38 s (bands at 9 k-points) to 73 s (bands at 358 k-points) on 16 vCPUs (AMD EPYC), summing to 2.7 min.", "Together these used 11 vCPU-hours."]}}